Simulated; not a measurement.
{"formula": "BaPtSb2", "space_group": "Cmcm", "property": "orbital make-up of the electronic states", "method": {"name": "r²SCAN+rVV10, with Löwdin's projections of the states", "program": "our DFT code", "known_error": "In our tests on 61 crystals, our DFT code and VASP agreed within 0.05 eV on a centre and 1 point on a share nine times in ten, but another choice of orbitals often changes a share by 10 to 60% of itself, and typically moves a centre by 0.1 eV, or by 0.3 for an early metal's d and 0.7 for a metal's p."}, "notes": ["Our DFT code projects the states on free atoms' orbitals, made orthogonal by Löwdin's method, and our own script averages over energy, so counts and shares are approximate.", "A shell's centre is the mean energy of the middle 80% of its filled states, over all its element's atoms, and its marks are the means around their 10% and 90% points. Its count includes its share of the bonds, so a formally empty shell has one too.", "Energies are from the Fermi level, and states are counted down to −12 eV, or −17 for Ba 5p, Sb 5s and Sb 5p. A shell may have gaps between its marks, so its centre is a mean and needn't be a level. Weight in a distant band can pull a mark far out, and the centre too.", "Densities of states are of both spins, and are converged to about 5%, except beside narrow peaks and in dips. Those at the Fermi level are averaged over about 0.1 eV, so beside a steep edge they take in its tail.", "The rest of the states lies in shells that aren't named, such as most elements' outer s, or in no orbital, as between the atoms. Most metals' empty p shells aren't projected on, so their neighbours' counts and shares take in part of that weight.", "The empty d shell of Ba is projected on for the shares, and not for the counts.", "The d shell of Ba is wide enough to take in part of the neighbours' states, so its weight at the Fermi level can be too high.", "These states are calculated without spin–orbit coupling, which would split Ba 5p, Pt 5d and Sb 5p."], "structure": {"cell": {"a": 4.872, "b": 18.356, "c": 4.978}, "sites": [["Ba", "4c", 0, 0.1063, 0.25], ["Pt", "4c", 0, 0.3115, 0.25], ["Sb", "4c", 0, 0.4574, 0.25], ["Sb", "4c", 0, 0.7482, 0.25]], "relaxed_in": "r²SCAN+rVV10", "starting_structure": "a calculated one, made by putting other elements into a structure from the Materials Project or the Crystallography Open Database and relaxing it with the learned potential PET-OMat"}, "values": {"filled_shells": {"Ba 5p": {"electrons_per_atom": 6.0, "centre_eV": -13.82, "lower_mark_eV": -14.0, "upper_mark_eV": -13.1}, "Pt 5d": {"electrons_per_atom": 9.1, "centre_eV": -3.69, "lower_mark_eV": -5.2, "upper_mark_eV": -1.8}, "Sb 5s": {"electrons_per_atom": 1.7, "centre_eV": -9.58, "lower_mark_eV": -11.4, "upper_mark_eV": -3.8}, "Sb 5p": {"electrons_per_atom": 3.7, "centre_eV": -3.24, "lower_mark_eV": -6.8, "upper_mark_eV": -0.8}}, "states_at_the_fermi_level_per_eV_per_atom": 0.32, "mean_states_per_eV_per_atom_in_ranges_from_the_fermi_level": {"−1.5 to 0 eV": 0.48, "−0.3 to 0 eV": 0.33, "0 to 0.3 eV": 0.31, "0 to 1.5 eV": 0.38}, "shares_at_the_fermi_level_percent": {"Sb 5p": 51, "Pt 5d": 18, "Ba 5d": 15, "Sb 5s": 7, "the rest": 8}, "states_at_the_fermi_level_per_eV_per_atom_of_its_element": {"Ba 5d": 0.19, "Pt 5d": 0.24, "Sb 5s": 0.047, "Sb 5p": 0.33}}, "ground_state": {"method": "r²SCAN+rVV10", "program": "our DFT code", "energy_above_hull_meV_per_atom": 0, "magnetic_order": "none"}, "notes_on_the_results": {"notes": ["Within 1.5 eV of the Fermi level the density of states, per eV and atom and averaged over about 0.1 eV, is highest (0.75) at the lower end of that range. Within 1.5 eV of the Fermi level it is lowest (0.25) at +0.30 eV."]}, "run_times": {"this_property": ["Our DFT code, r²SCAN+rVV10 single point with density of states, 2 runs (8 atoms, 448 k-points, 2,548-point k-mesh for the density of states): 44 to 46 s each on 16 vCPUs (AMD EPYC).", "Of these, the runs added for the analysis of the shells (methods run: r²SCAN+rVV10) used 12 vCPU-minutes.", "Of these, the runs added for the analysis of the Fermi level (methods run: r²SCAN+rVV10) used 12 vCPU-minutes.", "A calculation may also rest on runs that weren't added for it."]}}